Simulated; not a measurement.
{"formula": "Pd5CuAu4", "space_group": "P4/mmm", "property": "Mössbauer parameters", "of": {"nucleus": "197Au"}, "method": {"name": "r²SCAN", "program": "dft", "known_error": "Those of linear gold(I) were 11 to 38% too small, and those of square-planar gold(III) up to 1.9 mm/s off, most of all where the measured one is near zero."}, "notes": ["Spin–orbit coupling is left out, which can move the gradients at and beside Au. In our tests it moved some heavy elements' by next to nothing, and Bi's in Bi₂Se₃ by over half."], "caution": "Some of these results are doubtful; see the notes after them.", "values": {"sites": {"Au1": {"isomer_shift_mm_per_s": null, "quadrupole_splitting_mm_per_s": -0.09, "Vzz_1e21_V_per_m2": -0.84, "asymmetry": 0, "Vzz_axis": "along c"}, "Au2": {"isomer_shift_mm_per_s": null, "quadrupole_splitting_mm_per_s": -0.02}}}, "structure": {"cell": {"a": 2.837, "c": 19.349}, "sites": [["Pd", "1a", 0, 0, 0], ["Pd", "2g", 0, 0, 0.2074], ["Pd", "2g", 0, 0, 0.4154], ["Cu", "1d", 0.5, 0.5, 0.5], ["Au", "2h", 0.5, 0.5, 0.1037], ["Au", "2h", 0.5, 0.5, 0.311]], "relaxed_in": "r²SCAN", "starting_structure": "a calculated one from the Alexandria database"}, "ground_state": {"method": "r²SCAN", "program": "dft", "energy_above_hull_meV_per_atom": 14, "magnetic_order": "none"}, "notes_on_the_results": {"notes": ["The parameters are for atoms at rest. Velocities are for the γ ray of 77.3 keV. The splitting has the sign of eQVzz, for the ground level's tabulated quadrupole moment Q of +547 mb (Stone, IAEA, INDC(NDS)-0833, 2021). A site's number counts its element's sites in the structure's order.", "At Au1 the isomer shift comes out as +0.22 mm/s.", "At Au1, a coarser mesh of k-points changes the quadrupole splitting by 0.01 mm/s.", "At Au2 the isomer shift comes out as +0.29 mm/s.", "At Au2, a coarser mesh of k-points changes the quadrupole splitting by 0.02 mm/s.", "So its gradient, in 10²¹ V/m², isn't given as a value: Vzz = −0.22 along c and η = 0.", "By Löwdin's projections in the DFT code, Au1's d orbitals hold 9.73 electrons, and dxy + dx²−y² − (dxz + dyz)/2 − dz² is −0.01, with z along the axis of Vzz; Au2's d orbitals hold 9.73 electrons, and dxy + dx²−y² − (dxz + dyz)/2 − dz² is −0.01, with z along the axis of Vzz. These counts move charge from anions to cations, so they compare only between sites with like neighbours, and to about 0.03 electron. A positive imbalance makes Vzz more positive, but uneven p orbitals, which aren't counted, often outweigh it.", "The isomer shift is against a source in Pt, from the density at the nucleus by a straight line that is fitted to the measured shifts of 12 sites. It misses those by nearly a fifth of their range, so the shift isn't given as a value."]}, "run_times": {"this_property": ["r²SCAN single point with electric field gradients (10 atoms, 2,400 k-points): 74 s on 4 vCPUs (Intel Xeon).", "r²SCAN single point with electric field gradients on a coarser k-mesh as a check (10 atoms, 1,296 k-points): 1.9 min on 4 vCPUs (Intel Xeon).", "r²SCAN single point (10 atoms, 576 k-points): 42 s on 4 vCPUs (AMD EPYC).", "Together these used 15 vCPU-minutes."]}}